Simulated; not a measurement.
{"formula": "CaCuP2O7", "space_group": "P-1", "property": "band gap and magnetic moments under pressure", "method": {"name": "r²SCAN, from cells of slightly less and more volume with the shape and atoms relaxed, at 0 K", "program": "dft", "known_error": "In our tests of r²SCAN on nine mostly stiff crystals without moments, the gap's dE/d ln V was on average 1.0 eV from the measured one and its dE/dP 7 meV per GPa, though a soft crystal's error per GPa can be many times that, and those tests say nothing of a magnet's slopes."}, "notes": ["The remaining notes are on the crystal's structure and ground state.", "r²SCAN can choose the wrong magnetic order, or give one to a crystal that really has none."], "caution": "Some of these results are doubtful; see the notes after them.", "values": {"gap_slope_with_pressure_meV_per_GPa": null, "gap_slope_with_log_volume_eV": null, "least_direct_gap_slope_with_log_volume_eV": null, "log_moment_slope_with_log_volume": -0.02, "hydrostatic_bulk_modulus_GPa": 57.9}, "structure": {"cell": {"a": 6.153, "b": 6.378, "c": 7.056, "alpha": 82.04, "beta": 89.17, "gamma": 68.27}, "sites": [["Ca", "2i", 0.2166, 0.2669, 0.3745], ["Cu", "2i", 0.23, 0.8872, 0.8362], ["P", "2i", 0.2569, 0.7781, 0.3723], ["P", "2i", 0.3386, 0.3486, 0.8809], ["O", "2i", 0.0983, -0.0096, 0.2398], ["O", "2i", 0.1384, 0.623, 0.4605], ["O", "2i", 0.1657, 0.5934, 0.8718], ["O", "2i", 0.2475, 0.1963, 0.787], ["O", "2i", 0.3778, 0.8597, 0.5157], ["O", "2i", 0.4468, 0.626, 0.2414], ["O", "2i", 0.441, 0.2459, 0.0848]], "relaxed_in": "r²SCAN", "starting_structure": "a calculated one from the Materials Project"}, "ground_state": {"method": "r²SCAN", "program": "dft", "energy_above_hull_meV_per_atom": 12, "band_gap_eV": 1.87, "magnetic_order": "antiferromagnetic"}, "notes_on_the_results": {"notes": ["With 2% less and more volume (steps of 0.02 in ln V), and the shape and atoms relaxed, in the same magnetic order, the pressure changes by +1.24 and −1.07 GPa, which is a bulk modulus of 57.9 GPa. Each 1% of volume changes a by 0.02%, b by 0.25% and c by 0.71%, and the angles too.", "The r²SCAN gap changes by −33 meV when squeezed and by +1 meV when stretched. Those make no single slope. The squeezed side alone gives a dE/d ln V of 1.66 eV and the stretched side 0.06, and neither counts as a result.", "The least direct gap changes by −30 meV when squeezed and by +10 meV when stretched. Those make no single slope. The squeezed side alone gives a dE/d ln V of 1.50 eV and the stretched side 0.51, and neither counts as a result.", "The integral of the spin density's size, which is 0.10 μB per atom, changes by 0.00% when squeezed and by −0.07% when stretched, so d ln m/d ln V is −0.02.", "The remaining notes are on the crystal's structure and ground state.", "The crystal lies 12 meV per atom above another structure of this formula, a measured one (COD 1001428) in space group P2_1/c.", "Without a U, the gap in r²SCAN of a compound with moments on an open d shell can be several times too narrow."]}, "run_times": {"this_property": ["r²SCAN relaxation in a fixed cell, 9 runs (44 atoms, 90 k-points, spin-polarised): from 2.3 min (6 steps) to 3.4 min (7 steps) on 16 vCPUs (Intel Xeon), summing to 27 min.", "r²SCAN single point with band energies, 3 runs (44 atoms, 90 k-points, spin-polarised): from 96 s (bands at 53 k-points) to 99 s (bands at 64 k-points) on 16 vCPUs (Intel Xeon), summing to 4.9 min.", "Together these used 8.6 vCPU-hours."]}}